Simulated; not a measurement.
{"formula": "LaY2Ag", "space_group": "P4mm", "property": "a calculation that gave no result", "of": {"calculation": "magnetocrystalline anisotropy", "settings": {"functional": "r2SCAN", "self-consistent": false}}, "method": {"name": "magnetocrystalline anisotropy, for the crystal as relaxed in r²SCAN", "program": "dft"}, "notes": ["The remaining notes are on the crystal's structure and ground state.", "r²SCAN can give a metal moments that are too large, or that the real one lacks, and can choose the wrong order."], "caution": "The crystal's structure or ground state is in some doubt; see the notes after the results.", "structure": {"cell": {"a": 3.726, "c": 8.681}, "sites": [["La", "1a", 0, 0, 0], ["Y", "1a", 0, 0, 0.4303], ["Y", "1b", 0.5, 0.5, 0.7059], ["Ag", "1b", 0.5, 0.5, 0.2419]], "relaxed_in": "r²SCAN", "starting_structure": "a calculated one from the Alexandria database"}, "ground_state": {"method": "r²SCAN", "program": "dft", "energy_above_hull_meV_per_atom": 42, "magnetic_order": "antiferromagnetic"}, "notes_on_the_results": {"notes": ["The anisotropy is not settled, since the spins' response to spin–orbit coupling could not be solved.", "The remaining notes are on the crystal's structure and ground state.", "Against the structure on which the magnetic orders were first compared, the lowest one's relaxation strains the crystal by up to 3.4% and shifts atoms by up to 0.07 Å."]}, "run_times": {"this_calculation": ["r²SCAN single point with force-theorem magnetic anisotropy, stopped by an error (8 atoms, 200 k-points, spin-polarised): 37 s on 16 vCPUs (AMD EPYC)."]}}